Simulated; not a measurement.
{"film": "amorphous Ga–Zn oxide (Ga:Zn = 2:1)", "defect": "two H in an oxygen vacancy", "method": "Plane-wave PAW DFT in VASP 6.6.1, with the potentials In_d, Ga_d_GW, Zn, O and H, at 450 eV, in a periodic amorphous cell of about 72 metal atoms, made self-consistent at the one k-point (¼, ¼, ¼). Each run begins with a rough one in PBEsol, which in a charged cell gives a BRMIX warning, as it starts from neutral atoms. Every run is a single point at a structure that r²SCAN relaxed in our DFT code, in a cell that a learned potential had quenched. A defect's structure is a minimum from a search about one site. It needn't be the lowest there, nor its charge the stable one. The cell has one defect for about 100 O, and a uniform background cancels any charge. Its O are matched to the perfect film's by the least movement, which also names any vacant site, and a distance from the defect is from the nearest of that site and its H. r²SCAN and LAK are meta-GGAs, and HSE06 is a screened hybrid. A quadrupole coupling, as NMR sees it, is C_Q = eQV_zz/h, where V_zz is the largest principal value in size of the electric field gradient at the nucleus, with the atoms at rest and no spin. η is that tensor's asymmetry, from 0 to 1, and near 1 the sign of C_Q means little. Q is 2.85783 for ²H, −25.58 for ¹⁷O, 772 for ¹¹⁵In, 107 for ⁷¹Ga and 122 for ⁶⁷Zn, in mb (Pyykkö, Mol. Phys. 116, 1328, 2018), the last good to 8%. The cores are frozen, so their polarisation is left out. The atoms described are any H, any hydroxyl's O, the nearest metal to any H on metal and, where electrons are trapped, the nearby metal or pair of metals whose spheres gain most s electrons in r²SCAN. Beside an H, those must also match the metals that hold the electrons in our DFT code. If that leaves no O or no metal, the most changed one is added, which is that within 4 Å whose 1s level the defect moves most, up or down. In, Ga and Zn count as bonded to O within 2.65, 2.35 and 2.5 Å, and to H within 2.45, 2.2 and 2.25, and H to O within 1.3.", "film's_making": "The film is modelled by 8 cubic, periodic and stoichiometric cells of 168 atoms, with no surface and no hydrogen of their own. A learned potential cooled each from a melt, at 10 K/ps from 1,900 to 700 K, at no pressure. r²SCAN relaxed the cells to zero pressure, though a cube keeps a shear stress of about 1 GPa, and aged them: it put a vacancy (neutral, and +2) or a proton at each O, or a hydride beside each metal atom, relaxed, undid that and relaxed again, and kept any form that was over 0.04 eV lower with no O–O or metal–metal bond. A wider search can still find lower ones. A sputtered or ALD film isn't made so, and its structure may differ.", "known_errors": "Against PySCF's r²SCAN with all electrons in 11 small molecules, the gradients at In, Ga and Zn were on average 10 to 12% too small with the usual potentials, and 2 to 4% with semicore ones, which free the next s and p shells. With either they were about 4% too small at O, and 3% too large at H. In four cells of amorphous InGaZnO₄, semicore potentials raised In's by 10%, Ga's by 9% and Zn's by 4%. No value here is corrected for that. In five defects' cells with the usual potentials, a cutoff of 600 eV or four k-points moved an element's in r²SCAN by under 1% on average. No larger cell was tried, and no second code has repeated a film.", "lab_check": "Against seven measured couplings of Zn, Ga and O in crystalline oxides and hydroxides, r²SCAN's median miss was 20%, which misses our bar of 15%, LAK's 20% and HSE06's 18%. r²SCAN's were 20 to 26% too small at three Ga, 43% at the one Zn, and up to 17% too large at three O. With semicore potentials, which we tried afterwards, its median miss was 18%. We found none at In or H, or in a film.", "series": "Quadrupole couplings: pairs of H in oxygen vacancies in amorphous Ga–Zn oxide (Ga:Zn = 2:1)", "cell": {"name": "cell 8, site 138", "atoms_with_no_defect": "Ga48 Zn24 O96", "side_Å": 12.94, "film's_density_g/cm³": 5.08}, "charge": "+2", "hydrogen_is": "one H on metal and a hydroxyl", "metals_about_the_vacant_site_in_the_perfect_film": "Ga2Zn2", "atoms_within_4_Å_of_the_defect_or_described_below,_by_their_numbers_in_this_cell,_xyz_in_Å": "the vacant site: -0.18 -0.43 0.35; H 167: 0.00 0.00 0.00; H 168: -1.03 1.88 -1.43; O 73: -0.84 2.86 -1.35; Zn 68: 1.25 0.78 0.70; Ga 2: -0.23 -0.94 -1.48; O 148: -1.71 0.24 -1.55; O 113: -1.92 -0.70 1.85; Ga 10: -1.82 3.68 -2.75; Ga 13: -0.56 -2.00 2.14; O 103: 1.01 -2.24 -0.75; Zn 48: -2.54 0.44 0.21; Ga 39: 0.93 3.44 -1.09; O 128: -3.30 2.60 -2.58; Zn 56: -2.95 0.75 -2.93; O 105: 2.76 -0.26 0.06; O 117: 0.40 1.30 2.54; O 85: 1.04 -0.27 -2.74; O 162: 1.03 -1.40 2.87; O 157: -0.76 -3.40 1.00; O 76: -0.92 3.25 -4.24; O 122: -2.89 2.11 1.08; O 143: 1.36 2.80 0.56; O 160: -1.09 -2.60 -1.92; Zn 63: -1.38 0.77 3.16; O 110: 1.95 2.76 -2.51; Ga 9: -2.89 3.82 0.48; Ga 17: 2.73 -1.76 -1.02; Ga 12: -0.08 -3.77 -0.69; O 83: -1.46 4.99 0.47; O 84: 0.84 5.24 -1.31; Zn 64: 1.87 0.42 3.49; Ga 30: 2.42 1.03 -3.04; Ga 47: 0.78 3.10 2.30; O 154: -2.69 0.82 -4.89", "nuclei": [{"nucleus": "²H of atom 167", "is": "an H on metal", "neighbours_(and_how_many_O_each_metal_has)": "Zn at 1.63 Å (3 O), Ga at 1.76 Å (4 O); nearest O at 2.32 and 2.57 Å", "C_Q_MHz": {"r²SCAN": 0.076, "LAK": 0.078, "HSE06": 0.078}, "η": {"r²SCAN": 0.24, "LAK": 0.25, "HSE06": 0.24}}, {"nucleus": "²H of atom 168", "is": "a hydroxyl's H", "neighbours_(and_how_many_O_each_metal_has)": "nearest O at 0.998 and 1.78 Å; its O has Ga at 1.88 Å (4 O), Ga at 1.89 Å (4 O)", "C_Q_MHz": {"r²SCAN": 0.2, "LAK": 0.198, "HSE06": 0.2}, "η": {"r²SCAN": 0.1, "LAK": 0.11, "HSE06": 0.1}}, {"nucleus": "¹⁷O of atom 73", "is": "a hydroxyl's O", "neighbours_(and_how_many_O_each_metal_has)": "Ga at 1.88 Å (4 O), Ga at 1.89 Å (4 O); H at 0.998 Å", "from_the_defect_Å": 1.0, "in_the_perfect_film": "Ga at 1.84 Å (4 O), Ga at 1.86 Å (4 O), Ga at 1.91 Å (4 O)", "moved_from_there_Å": 0.32, "in_the_perfect_film_in_r²SCAN": {"C_Q_MHz": 5.2, "η": 0.51}, "C_Q_MHz": {"r²SCAN": 6.15, "LAK": 5.99, "HSE06": 6.28}, "η": {"r²SCAN": 0.76, "LAK": 0.86, "HSE06": 0.73}}, {"nucleus": "⁶⁷Zn of atom 68", "is": "the nearest metal to an H on metal", "neighbours": "O at 1.94, 2.02 and 2.10 Å; H at 1.63 Å; nearest metal Ga at 2.86 Å", "from_the_defect_Å": 1.63, "in_the_perfect_film": "O at 1.93, 1.97, 1.98, 2.27 and 2.37 Å; nearest metal Zn at 2.83 Å", "moved_from_there_Å": 0.1, "in_the_perfect_film_in_r²SCAN": {"C_Q_MHz": 31.6, "η": 0.27}, "C_Q_MHz": {"r²SCAN": 24.8, "LAK": 25.4, "HSE06": 25.2}, "η": {"r²SCAN": 0.37, "LAK": 0.35, "HSE06": 0.37}}], "other_atoms_within_4_Å": {"columns": "the atom (and its neighbours), its distance from the defect in Å, C_Q in MHz in the perfect film in r²SCAN, the same here in r²SCAN, LAK and HSE06, and η here in r²SCAN", "rows": ["Ga 2 (4 O and 1 H, was 5 O) 1.76 -16.3 -17.3 -17.4 -18.2 0.91", "O 148 (GaZn2) 1.79 5.19 3.97 3.70 4.10 0.36", "O 113 (GaZn3, was Ga2Zn3) 2.32 1.89 -3.36 -3.23 -3.46 0.66", "Ga 10 (4 O) 2.37 15.4 19.0 19.0 19.5 0.32", "Ga 13 (4 O) 2.42 15.5 22.2 22.5 23.2 0.69", "O 103 (Ga3) 2.43 4.89 4.75 4.38 4.96 0.30", "Zn 48 (4 O) 2.51 26.1 -20.8 -21.0 -21.6 0.66", "Ga 39 (4 O) 2.53 -9.1 -12.4 -12.5 -13.1 0.82", "O 128 (Ga2Zn) 2.65 4.99 4.92 4.59 5.10 0.62", "Zn 56 (4 O) 2.69 20.2 14.2 14.5 14.4 0.49", "O 105 (Ga2Zn) 2.77 5.17 5.47 5.14 5.63 0.30", "O 117 (GaZn3) 2.85 2.65 1.68 1.50 1.80 0.31", "O 85 (Ga3) 2.94 6.27 6.03 5.73 6.20 0.36", "O 162 (Ga2Zn) 2.96 4.75 -5.28 -5.04 -5.44 0.86", "O 157 (Ga2Zn) 3.10 5.28 5.26 4.87 5.48 0.63", "O 76 (Ga2Zn) 3.13 5.10 5.00 4.63 5.17 0.49", "O 122 (Ga2Zn) 3.13 5.20 4.66 4.37 4.83 0.67", "O 143 (Ga2Zn) 3.16 5.48 5.16 4.85 5.29 0.81", "O 160 (Ga3) 3.27 4.71 4.92 4.44 5.18 0.24", "Zn 63 (4 O) 3.28 20.4 16.6 16.9 -17.0 0.98", "O 110 (Ga3) 3.29 7.00 7.33 6.97 7.50 0.39", "Ga 9 (4 O) 3.29 21.3 29.7 30.0 30.8 0.23", "Ga 17 (4 O) 3.41 14.7 14.7 14.7 15.0 0.47", "Ga 12 (5 O) 3.51 -11.5 -10.0 -10.1 -10.4 0.61", "O 83 (Ga3) 3.66 4.40 5.08 4.76 5.29 0.77", "O 84 (Ga2Zn) 3.84 4.93 4.69 4.32 4.92 0.90", "Zn 64 (4 O) 3.85 -20.0 26.0 26.3 26.3 0.75", "Ga 30 (4 O) 3.90 23.1 23.9 24.1 24.8 0.24", "Ga 47 (4 O) 3.93 11.7 -13.9 -13.9 -14.6 0.92", "O 154 (GaZn2) 3.98 -3.34 -3.32 -3.09 -3.48 0.59"]}, "run_times": ["r²SCAN ground state, with core levels and field gradients, in VASP, 2 runs (168 to 169 atoms): 515 to 736 s each on 16 vCPUs (AMD EPYC, Intel Xeon).", "LAK ground state, with core levels and field gradients, in VASP (169 atoms): 664 s on 16 vCPUs (AMD EPYC).", "HSE06 ground state, with core levels and field gradients, in VASP (169 atoms): 3,571 s on 16 vCPUs (AMD EPYC)."]}